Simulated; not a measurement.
{"material": "amorphous As₃₆Ge₂₈S₃₆", "nominal_atomic_percent": {"As": 36.0, "Ge": 28.0, "S": 36.0}, "how_its_cells_were_made": "A learned potential (a NEP) cooled 6 melts of about 100 atoms (starting temperature 1200 K) at 0.7 K/ps, under 0.3 GPa, and another, PET-MAD, annealed them. VASP, in r²SCAN+rVV10 without spin, then relaxed each glass's atoms and volume at 0 K. The melts were cooled under a load, which was chosen to bring six trial glasses near their measured densities. So fast a quench leaves more disorder than a real glass has, and the composition may really crystallise or unmix.", "cell": "Number 6 of 6. One cell's values scatter about the glass's.", "atoms_in_the_cell": {"As": 36, "Ge": 28, "S": 36}, "structure": {"method": "A learned potential's quench, last relaxed in r²SCAN+rVV10 by our DFT code.", "cubic_cell_side_angstrom": 13.606, "positions_angstrom": {"As": [[10.63, 12.99, 3.63], [7.67, 5.24, 1.58], [1.89, 9.79, 1.07], [3.81, 0.71, 0.83], [9.73, 11.53, 1.87], [13.17, 7.37, 10.82], [3.44, 8.3, 10.16], [3.06, 3.03, 1.2], [11.2, 10.14, 12.47], [11.04, 4.02, 11.5], [7.02, 8.99, 3.37], [4.84, 4.48, 11.53], [4.52, 7.08, 8.36], [9.4, 3.72, 9.72], [8.45, 11.87, 3.95], [1.19, 3.13, 10.65], [0.27, 13.45, 9.41], [13.39, 10.61, 2.08], [4.31, 4.52, 9.11], [12.93, 2.27, 12.0], [0.11, 13.05, 1.85], [9.35, 9.59, 4.09], [1.02, 10.67, 4.28], [13.47, 9.59, 11.86], [11.01, 7.5, 9.62], [5.95, 3.36, 3.65], [2.32, 0.94, 10.34], [9.72, 3.43, 13.52], [8.87, 5.18, 6.87], [5.99, 5.34, 5.14], [8.57, 8.72, 6.29], [8.98, 1.3, 9.2], [9.49, 6.73, 5.1], [11.04, 4.41, 7.95], [10.04, 9.68, 10.31], [3.17, 10.78, 2.96]], "Ge": [[3.27, 0.5, 4.82], [6.15, 10.26, 8.96], [5.44, 12.52, 7.1], [2.77, 8.01, 6.21], [10.14, 6.54, 11.73], [1.2, 3.56, 2.72], [7.24, 7.04, 13.53], [0.22, 5.74, 2.15], [10.58, 8.09, 0.15], [13.34, 10.97, 9.8], [8.04, 12.85, 0.72], [1.22, 7.93, 9.13], [4.1, 2.84, 5.45], [13.27, 3.73, 5.75], [3.74, 6.24, 4.71], [6.92, 1.96, 7.99], [10.81, 6.03, 1.7], [2.42, 13.5, 12.6], [0.1, 0.43, 6.77], [2.59, 3.95, 12.53], [7.85, 1.0, 11.35], [5.51, 11.99, 12.08], [2.52, 13.14, 2.57], [9.65, 1.35, 2.57], [1.71, 7.73, 2.41], [9.24, 3.11, 5.66], [7.48, 6.59, 3.65], [3.95, 6.71, 12.0]], "S": [[10.84, 1.61, 0.68], [7.52, 1.04, 1.95], [0.85, 2.52, 7.34], [11.13, 2.42, 6.75], [5.67, 0.45, 11.27], [12.63, 5.36, 0.32], [5.16, 12.72, 4.91], [7.74, 2.85, 12.59], [0.29, 13.12, 13.2], [7.44, 11.72, 7.78], [7.56, 1.65, 5.83], [2.01, 6.1, 13.0], [12.17, 6.22, 3.54], [6.63, 10.35, 11.12], [8.98, 12.97, 12.29], [4.97, 0.92, 8.0], [2.18, 12.98, 6.44], [2.4, 4.29, 4.63], [8.43, 8.87, 0.42], [11.19, 11.16, 9.1], [6.6, 8.03, 8.7], [0.92, 8.4, 4.52], [13.51, 2.19, 3.88], [12.13, 0.81, 10.49], [1.43, 6.5, 7.45], [4.2, 11.02, 8.23], [9.82, 3.36, 3.54], [6.49, 4.08, 8.65], [5.55, 4.39, 1.63], [0.83, 9.94, 8.15], [3.82, 7.07, 2.65], [3.33, 11.51, 11.99], [7.91, 6.33, 11.49], [5.2, 7.97, 13.36], [6.42, 8.96, 5.59], [6.09, 11.74, 0.62]]}}, "density": {"method": "The volume that VASP's r²SCAN+rVV10 gave after the learned potential's quench.", "known_error": "It was about 4% under the measured density in 32 chalcogenide glasses and films.", "g_per_cm3": 3.88}, "thermal_conductivity": {"method": "Calculated by the harmonic theory of Allen and Feldman, in r²SCAN+rVV10 without spin, by our plane-wave PAW DFT code. That relaxed the cell's atoms again at its volume, to 0.003 eV/Å, and found its force constants by perturbation theory, at 300 eV and Γ. They were interpolated to 4×4×4 wavevectors, with the long-ranged forces of the Born charges. A mode's diffusivity sums its couplings to the others by the heat flux, and we gave that sum's delta function a Gaussian's standard deviation of 0.56 meV, which is four spacings of the lower half of the modes. The modes have Bose–Einstein statistics, and the structure is frozen at every temperature. Anharmonicity, the long free paths of sound waves, any electrons' heat and a film's interfaces are left out.", "known_error": "It usually reads low, and it failed its check on changes. For about 35 chalcogenide glasses and films at room temperature, it gave a median of about 0.75 of the measured value, and 0.6 to 1.15 for eight in ten. Most bulk selenides read about 0.7, as did Ge₂Sb₂Te₅, the best-measured film, while one laboratory's films and two Te-rich glasses mostly read high. It followed the changes among bulk Ge–Ga–Se glasses, but among like tellurides it did worse than assuming none. Other temperatures are unchecked, and many such glasses soften or crystallise below 600 K.", "at_300_k_w_per_m_k": 0.215, "along_x_y_and_z_at_300_k_w_per_m_k": [0.181, 0.235, 0.229], "by_temperature_w_per_m_k": {"100 K": 0.184, "150 K": 0.201, "200 K": 0.209, "250 K": 0.213, "300 K": 0.215, "400 K": 0.218, "500 K": 0.219, "600 K": 0.22}}, "dielectric_response": {"method": "Perturbation theory in r²SCAN+rVV10 by our DFT code, on one shifted k-point, with the ions' part from the harmonic modes at Γ. One soft mode can dominate that part in a cell.", "known_error": "These weren't checked against measurements, and defect levels in a quenched cell's gap can inflate them. In 99 chalcogenide cells the electronic constant was a median 6% above that of a method in VASP, and the static one 9%. In this cell, the program warned that the k-points may be too few for this response.", "electronic_dielectric_constant": 9.19, "static_dielectric_constant": 12.7, "mean_born_charges_e": {"As": 0.13, "Ge": 2.1, "S": -1.76}}, "run_times": ["r²SCAN+rVV10 relaxation, perturbation theory with a field and Allen–Feldman sums in our DFT code (100 atoms): 643 s on 16 vCPUs (AMD EPYC)."]}